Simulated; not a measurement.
{"title": "the dangling bond of (*Ge)(*GeH)₂Ge• taking F from CH₂F₂, on Ge(110), with one H on each top Ge atom", "sort": "a dangling bond's halogenation", "process": "chemical etching, by neutral molecules or atoms in a vacuum, with no ions, light or solvent", "equation": "(*Ge)(*GeH)₂Ge• + CH₂F₂(g) → (*Ge)(*GeH)₂GeF + CH₂F(g)", "notation": "A star marks an atom that is bound to the rest of the solid, a dot a dangling bond, and (g) one molecule or atom in the gas.", "surface": "Ge(110), with one H on each top Ge atom. On the reacting Ge atom, H was taken off, which leaves a dangling bond.", "molecules": ["CH₂F₂, difluoromethane"], "series": [{"series": "A dangling bond takes a halogen from a molecule (the surface: Ge(110), with one H on each top Ge atom; the site: 1; the atom's end groups: none; the atom's bonds to the solid: 3)", "what_changes": "the etchant", "here": "CH₂F₂"}, {"series": "A dangling bond takes a halogen from a molecule (the etchant: CH₂F₂; the atom's end groups: none; the atom's bonds to the solid: 3)", "what_changes": "the surface and its site", "here": "Ge(110), with one H on each top Ge atom; site 1; (*Ge)(*GeH)₂Ge"}], "method": {"slab": "The slab was cut from the bulk crystal, with 5 atomic layers and an H-capped back. The lowest layer and its H are held. For this record DFT relaxed all but the 24 held atoms of the slab's 83 (Ge₆₀H₂₃), in a periodic cell of 12.00 by 11.31 Å at 90° (1.36 nm²) that is 27.5 Å high. The cell's sides and the held atoms' places were set beforehand, with our DFT code, another plane-wave PAW code.", "dft": "Plane-wave PAW DFT in VASP 6.6.1, with a cutoff of 500 eV, a 2×2 mesh of k-points shifted from Γ by 0.5 and 0.5 of a step, Gaussian smearing of 0.01 eV and a dipole correction. Each gas is one molecule in a box, at the same cutoff. The PAW datasets are VASP's C_GW_new, F_GW_new, Ge_GW, Ge_d and H_GW, whose projectors are applied in real space on slabs. Of an element's two, the one with the d shell as valence is for its atoms in the bonds that the search named, those that leave, those bound to N, O or F before the step, and a gas's. Structures were converged on r²SCAN+rVV10's own forces, to 0.045 eV/Å unless a doubt says otherwise, by our optimiser, in which a learned potential only chooses the next point. Each energy is then a single point from a fresh start, with its total moment held at a whole number. Where a closed shell on a slab had orbitals that polarise easily, or a narrow gap, a start with opposed moments was tried too, and a triplet if that won, if the gap was narrow or, in r²SCAN+rVV10, if one atom had filled and empty levels close together. A molecule with a small gap was tried at other total moments. Other methods began from r²SCAN+rVV10's moments, and on a slab kept an open shell's total. The lowest state is given, and that search can miss a lower one. The values in HSE06-D3(BJ), rev-vdW-DF2 and RPBE are such single points on r²SCAN+rVV10's structures, and not those methods' own minima or saddles. RPBE has no dispersion term, so can put a state that dispersion binds, as it does a large adsorbed molecule, far too high. Short launches in RPBE start each run, seed its spins, and print the charges of r²SCAN+rVV10's orbitals, which they then hold still. Their energies and forces, of which VASP can warn, aren't used. HSE06's exact exchange is on VASP's coarser grid (PRECFOCK = Fast), which by an estimate puts about 1% of such cases off by 0.02 to 0.05 eV, or over 10% of a small value.", "search": "Paths were searched with the potential PET-MAD (PET-MAD-S 1.6, learned from r²SCAN without spin), with D3(BJ) added. From 1 choice of reacting atoms it relaxed 112 poses with the bonds half made, tried to climb from 16 of them to saddles, and drove the bonds from 10 other starts, and found 6 paths, repeats included. 2 of the lowest paths were then tried in DFT. The record gives one that runs downhill from the gas if there is one, and otherwise the lowest, preferring those without side reactions. Each saddle has a negative curvature in DFT, and was followed down on both sides. A lower path, or another reaction altogether, may exist. Any barrier between the gas and the path's start wasn't searched for in DFT. Beside those counts, a second search from 40 new starts, with another learned potential, offered DFT two further paths. The path that is given came from it. The lowest product was also sought by a second search, from new starts.", "clusters": "A value “on a cluster” is the slab's in HSE06-D3(BJ), plus the named method's less HSE06-D3(BJ)'s on CH11F2Ge4, which is cut from each structure around the reacting atoms, with H on its 7 cut bonds. A gas is its own cluster. Those runs are PySCF's, all-electron and scalar-relativistic (X2C), with density fitting and no counterpoise correction. The functionals are in x2c-TZVPPall with added diffuse functions, and the VV10 and rVV10 terms are evaluated on densities that were converged without them. Whatever the cluster leaves out, such as most of a molecule's binding by dispersion, stays the hybrid's. As a test of the cut, the change from r²SCAN+rVV10 to HSE06-D3(BJ) in the barrier differs by 0.00 eV between cluster and slab, or 0% of that value. In six steps of deposition, ωB97M-V's values on a cluster lay a mean 0.07 eV (6%) from its values on the whole slab in our DFT code, mostly binding more, and 0.19 eV (25%) for one adsorption.", "zero_point_terms": "They are harmonic, from the vibrations of 11 atoms at and around the reacting bonds, with all the others held. DFT's are from central differences of 0.03 Å, which soften the turning of an X–H, so that a free H₂'s or HF's reads up to about 200i cm⁻¹. "}, "known_errors": ["For five abstractions of H from silanes and germane by H or Br atoms in the gas, whose measured activation energies are 0.03 to 0.22 eV, r²SCAN+rVV10 and HSE06-D3(BJ) gave no barrier, and CCSD(T) on r²SCAN+rVV10's paths was 67% too low, so all missed our mark. These checks, and any counts of repeated searches, are from calculations in our DFT code, another code. The quickest 26 of 28 steps that were searched afresh in both codes had the same sort of outcome, though in one a search found only a part of the path. Their r²SCAN+rVV10 barriers and other energies differed by a mean 0.018 eV (under 2%), and by at most 0.05 eV but for two reaction energies (0.13 and 0.28 eV), whose searches probably found different products. The other 2 weren't compared.", "In a random 44 steps with a whole barrier, a harder search from another seed moved that by a mean 0.04 eV (3%), and lowered no highest saddle by over 0.05 eV, but in two it found only a barrier 0.3 or 0.5 eV (5 or 48%) higher. Of eight with a partial or stray path, it lowered one by 1.05 eV (75% of those barriers' mean). Of 11 with no barrier, it gave a saddle in one. ", "Energies are electronic ones, extrapolated to no smearing, with no zero-point, thermal or entropy terms and no spin–orbit coupling. They hold for this slab and coverage, and the slab's size wasn't varied for this case."], "doubts": ["Semilocal DFT spreads an unpaired electron too widely, which usually lowers a radical's barriers, and can remove them."], "reacting_bonds": {"mechanism_searched": "The reacting Ge atom takes F from the molecule, whose rest leaves as a radical. Its taking H instead wasn't searched, and may be easier.", "site_and_mechanism": "directly", "bonds_to_form": ["Ge49–F87"], "bonds_to_break": ["F87–C84"]}, "outcome": "One saddle was found on the path.", "values": [{"quantity": "barrier", "definition": "The energy of the saddle less that of the adsorbed complex. The path itself starts 0.05 eV above the latter, and no barrier between those two was calculated.", "eV": {"r²SCAN+rVV10": 1.18, "HSE06-D3(BJ)": 1.44, "rev-vdW-DF2": 1.07, "RPBE": 1.17, "ωB97M-V on a cluster": 1.59}, "agreement": "The slab's 3 methods with dispersion span 0.37 eV, or 31% of r²SCAN+rVV10's value.", "zero_point_term_to_add_eV": {"r²SCAN+rVV10": -0.1}}, {"quantity": "saddle's energy from the gas", "definition": "The energy of the saddle less that of the reactants apart. It's negative where the saddle lies below the gas's level.", "eV": {"r²SCAN+rVV10": 1.0, "HSE06-D3(BJ)": 1.26, "rev-vdW-DF2": 0.9, "RPBE": 1.24, "ωB97M-V on a cluster": 1.44}, "agreement": "The slab's 3 methods with dispersion agree on the sign, and span 0.36 eV, or 36% of r²SCAN+rVV10's value. RPBE, without dispersion, has the same sign as r²SCAN+rVV10.", "zero_point_term_to_add_eV": {"r²SCAN+rVV10": -0.08}}, {"quantity": "reverse barrier", "definition": "The energy of the saddle less that of the path's end.", "eV": {"r²SCAN+rVV10": 0.86, "HSE06-D3(BJ)": 0.98, "rev-vdW-DF2": 0.55, "RPBE": 0.71, "ωB97M-V on a cluster": 1.18}, "agreement": "The slab's 3 methods with dispersion span 0.43 eV, or 50% of r²SCAN+rVV10's value.", "zero_point_term_to_add_eV": {"r²SCAN+rVV10": 0.06}}, {"quantity": "largest rise", "definition": "Each method's own largest rise from one state to a later one, between the reactants and the products, among the states that it calculated. In r²SCAN+rVV10 it's from the adsorbed complex to the saddle.", "eV": {"r²SCAN+rVV10": 1.18, "HSE06-D3(BJ)": 1.44, "rev-vdW-DF2": 1.07, "RPBE": 1.24, "ωB97M-V on a cluster": 1.59}, "agreement": "The slab's 3 methods with dispersion span 0.37 eV, or 31% of r²SCAN+rVV10's value.", "zero_point_term_to_add_eV": {"r²SCAN+rVV10": -0.1}}, {"quantity": "adsorption energy", "definition": "The energy of the adsorbed complex less that of the reactants apart. It's negative where the gas binds, before it reacts. Only places near the reacting sites were searched.", "eV": {"r²SCAN+rVV10": -0.18, "HSE06-D3(BJ)": -0.17, "rev-vdW-DF2": -0.18, "RPBE": 0.07, "ωB97M-V on a cluster": -0.15}, "agreement": "The slab's 3 methods with dispersion agree on the sign, and span 0.01 eV, or 6% of r²SCAN+rVV10's value. RPBE, without dispersion, has the opposite sign to r²SCAN+rVV10.", "zero_point_term_to_add_eV": {"r²SCAN+rVV10": 0.02}}, {"quantity": "reaction energy", "definition": "The energy of the products apart less that of the reactants apart. It's negative where the step releases energy. The surface after was relaxed from this path's end, and may not be in its lowest form.", "eV": {"r²SCAN+rVV10": 0.27, "HSE06-D3(BJ)": 0.41, "rev-vdW-DF2": 0.46, "RPBE": 0.44, "ωB97M-V on a cluster": 0.38}, "agreement": "The slab's 3 methods with dispersion agree on the sign, and span 0.19 eV, or 70% of r²SCAN+rVV10's value. RPBE, without dispersion, has the same sign as r²SCAN+rVV10.", "zero_point_term_to_add_eV": {"r²SCAN+rVV10": -0.16}}, {"quantity": "reaction energy before anything leaves", "definition": "The energy of the path's end less that of the reactants apart.", "eV": {"r²SCAN+rVV10": 0.14, "HSE06-D3(BJ)": 0.28, "rev-vdW-DF2": 0.34, "RPBE": 0.53, "ωB97M-V on a cluster": 0.26}, "agreement": "The slab's 3 methods with dispersion agree on the sign, and span 0.20 eV, or 143% of r²SCAN+rVV10's value. RPBE, without dispersion, has the same sign as r²SCAN+rVV10.", "zero_point_term_to_add_eV": {"r²SCAN+rVV10": -0.14}}, {"quantity": "desorption energy of what leaves", "definition": "The energy of the products apart less that of the path's end. It includes the surface's relaxation afterwards, and no barrier to it was searched for.", "eV": {"r²SCAN+rVV10": 0.13, "HSE06-D3(BJ)": 0.13, "rev-vdW-DF2": 0.11, "RPBE": -0.09, "ωB97M-V on a cluster": 0.12}, "agreement": "The slab's 3 methods with dispersion agree on the sign, and span 0.02 eV, or 15% of r²SCAN+rVV10's value. RPBE, without dispersion, has the opposite sign to r²SCAN+rVV10.", "zero_point_term_to_add_eV": {"r²SCAN+rVV10": -0.02}}], "rate_constants": {"about": "log₁₀ of rates in s⁻¹ over one saddle at one site, by harmonic transition-state theory. Each takes its method's energies, and r²SCAN+rVV10's quantum vibrations of the atoms that the zero-point terms cover, with those under 50 cm⁻¹ raised to that. The spread is that of the methods with dispersion. It isn't the whole error, since tunnelling, other paths, anharmonic motion and the other atoms' entropy are left out. None is given where a barrier is too low for the theory, or from a molecule that the method binds by under 3kT. They haven't been checked against measurements, and aren't rates of growth or etching.", "tables": [{"of": "From the gas over the saddle. It's for a free site and an ideal gas at 1 Torr, and holds while adsorbed molecules mostly desorb again. None is given where they would mostly fill the site.", "rates": [{"celsius": 25, "log10_per_second": {"r²SCAN+rVV10": -13.7, "HSE06-D3(BJ)": -18.1, "rev-vdW-DF2": -12.0, "RPBE": -17.8, "ωB97M-V on a cluster": -21.2}, "spread_in_decades": 9.2}, {"celsius": 250, "log10_per_second": {"r²SCAN+rVV10": -6.5, "HSE06-D3(BJ)": -9.0, "rev-vdW-DF2": -5.5, "RPBE": -8.8, "ωB97M-V on a cluster": -10.8}, "spread_in_decades": 5.3}, {"celsius": 600, "log10_per_second": {"r²SCAN+rVV10": -2.4, "HSE06-D3(BJ)": -3.9, "rev-vdW-DF2": -1.8, "RPBE": -3.8, "ωB97M-V on a cluster": -4.9}, "spread_in_decades": 3.1}]}, {"of": "From the adsorbed complex over the saddle. The molecule can desorb instead, so this doesn't rank gases by how readily they react.", "rates": [{"celsius": 25, "log10_per_second": {"r²SCAN+rVV10": -6.2, "HSE06-D3(BJ)": -10.4, "rev-vdW-DF2": -4.3, "RPBE": null, "ωB97M-V on a cluster": -13.1}, "spread_in_decades": 8.8}, {"celsius": 250, "log10_per_second": {"r²SCAN+rVV10": 1.9, "HSE06-D3(BJ)": -0.5, "rev-vdW-DF2": 3.0, "RPBE": null, "ωB97M-V on a cluster": null}}]}, {"of": "Backwards from the path's end over the saddle. The molecule can desorb instead, so this doesn't rank gases by how readily they react.", "rates": [{"celsius": 25, "log10_per_second": {"r²SCAN+rVV10": -3.8, "HSE06-D3(BJ)": -5.8, "rev-vdW-DF2": 1.4, "RPBE": null, "ωB97M-V on a cluster": -9.3}, "spread_in_decades": 10.7}]}]}, "notes": ["A separate search over sites and conformers found no product of this equation alone that lies more than 0.05 eV below this path's."], "states": {"about": "All of these are r²SCAN+rVV10's, unless a key names another method. An atom's number is its place in the cell, and a bonded neighbour is any atom within about 1.3 times the sum of the covalent radii, which at a saddle can be a mere contact. Energies count from the surface before the step, with any arriving gas far away. An imaginary wavenumber is from DFT's curvature along a direction that the optimiser's model gave, so its size is roughly a lower limit. Stiff vibrations are the harmonic ones above 1300 cm⁻¹, of the atoms around the reacting bonds alone. An atom's moment is that within its Voronoi cell. A slab's gap and edges are those of the whole thin slab at its k-points, surface states and underside included, so they aren't the material's own. Those points omit Γ, so they can overstate even the slab's gap, and serve only to compare states. Where a molecule has no bound empty level, its LUMO is a state of its box. The dipole is the whole cell's, and is positive where its positive end is on top. Bader's charges are left out where their basins were doubtful, and on a slab with covalent bonds between like atoms, where their signs can mislead. Hirshfeld's are on another scale, and are usually several times smaller. ", "in_order": [{"state": "the surface before the step", "is": "a minimum", "stiff_vibrations_per_cm": [2063, 2066], "bonded_neighbours_Å": {"Ge49": "Ge57 2.43, Ge55 2.43, Ge45 2.44"}, "hirshfeld_charges_e": {"Ge49": 0.01}, "moments_muB": {"cell": 1.0, "Ge49": 0.57}, "gap_eV": {"r²SCAN+rVV10": 0.81, "HSE06-D3(BJ)": 1.14}, "band_edges_from_the_vacuum_eV": {"r²SCAN+rVV10": {"highest_filled": -4.88, "lowest_empty": -4.07}, "HSE06-D3(BJ)": {"highest_filled": -5.04, "lowest_empty": -3.9}}, "dipole_e_Å": -0.03}, {"state": "the arriving gas", "is": "a molecule of CH₂F₂", "lengths_Å": {"F87–C84": 1.36}, "stiff_vibrations_per_cm": [1437, 1518, 3028, 3103], "bonded_neighbours_Å": {"C84": "H85 1.09, H86 1.09, F87 1.36, F88 1.36", "F87": "C84 1.36"}, "hirshfeld_charges_e": {"C84": 0.13, "F87": -0.12}, "homo_lumo_gap_eV": {"r²SCAN+rVV10": 8.4, "HSE06-D3(BJ)": 9.16}}, {"state": "the adsorbed complex", "is": "a minimum off the path, the lowest that was found with the gas whole, which may lie at another site", "energy_eV": -0.18, "lengths_Å": {"F87–C84": 1.37, "H85–Ge49": 3.2, "F87–Ge50": 3.52}, "stiff_vibrations_per_cm": [1434, 1510, 2064, 2069, 3011, 3094], "bonded_neighbours_Å": {"Ge49": "Ge55 2.43, Ge57 2.43, Ge45 2.44", "Ge50": "H73 1.55, Ge56 2.43, Ge58 2.43, Ge46 2.45", "C84": "H86 1.09, H85 1.10, F88 1.36, F87 1.37", "H85": "C84 1.10", "F87": "C84 1.37"}, "hirshfeld_charges_e": {"Ge49": 0.01, "Ge50": 0.06, "C84": 0.13, "H85": 0.03, "F87": -0.1}, "moments_muB": {"cell": 1.0, "Ge49": 0.52}, "gap_eV": {"r²SCAN+rVV10": 0.75, "HSE06-D3(BJ)": 1.08}, "dipole_e_Å": -0.07}, {"state": "the path's start", "is": "a minimum", "energy_eV": -0.13, "lengths_Å": {"Ge49–F87": 3.96, "F87–C84": 1.36}}, {"state": "the saddle", "is": "a saddle", "energy_eV": 1.0, "lengths_Å": {"Ge49–F87": 2.06, "F87–C84": 1.79}, "angles_deg": {"C84–F87–Ge49": 178}, "imaginary_wavenumber_per_cm": 631, "stiff_vibrations_per_cm": [1471, 2059, 2064, 3108, 3257], "bonded_neighbours_Å": {"Ge49": "F87 2.06, Ge55 2.43, Ge57 2.43, Ge45 2.44", "C84": "H86 1.08, H85 1.08, F88 1.32, F87 1.79", "F87": "C84 1.79, Ge49 2.06"}, "hirshfeld_charges_e": {"Ge49": 0.1, "C84": 0.1, "F87": -0.19}, "moments_muB": {"cell": 1.0, "C84": 0.32, "Ge49": 0.27}, "gap_eV": {"r²SCAN+rVV10": 0.86, "HSE06-D3(BJ)": 1.13}, "dipole_e_Å": 0.1}, {"state": "the path's end", "is": "a minimum", "energy_eV": 0.14, "lengths_Å": {"Ge49–F87": 1.78, "F87–C84": 3.08}, "stiff_vibrations_per_cm": [1447, 2072, 2076, 3100, 3261], "bonded_neighbours_Å": {"Ge49": "F87 1.78, Ge55 2.43, Ge45 2.44, Ge57 2.44", "C84": "H86 1.08, H85 1.08, F88 1.34", "F87": "Ge49 1.78"}, "hirshfeld_charges_e": {"Ge49": 0.18, "C84": 0.01, "F87": -0.24}, "moments_muB": {"cell": 1.0, "C84": 0.73, "F88": 0.11}, "gap_eV": {"r²SCAN+rVV10": 2.08, "HSE06-D3(BJ)": 2.47}, "dipole_e_Å": -0.28}, {"state": "the surface after the step", "is": "a minimum", "lengths_Å": {"Ge49–F87": 1.78}, "stiff_vibrations_per_cm": [2069, 2075], "bonded_neighbours_Å": {"Ge49": "F87 1.78, Ge45 2.44, Ge55 2.44, Ge57 2.44", "F87": "Ge49 1.78"}, "hirshfeld_charges_e": {"Ge49": 0.18, "F87": -0.25}, "gap_eV": {"r²SCAN+rVV10": 2.13, "HSE06-D3(BJ)": 2.48}, "band_edges_from_the_vacuum_eV": {"r²SCAN+rVV10": {"highest_filled": -5.18, "lowest_empty": -3.05}, "HSE06-D3(BJ)": {"highest_filled": -5.35, "lowest_empty": -2.88}}, "dipole_e_Å": -0.17}, {"state": "the leaving gas", "is": "a molecule of CH₂F", "stiff_vibrations_per_cm": [1448, 3121, 3285], "bonded_neighbours_Å": {"C84": "H86 1.08, H85 1.08, F88 1.34"}, "hirshfeld_charges_e": {"C84": 0.01}, "moments_muB": {"molecule": 1.0, "C84": 0.73, "F88": 0.11}, "homo_lumo_gap_eV": {"r²SCAN+rVV10": 3.51, "HSE06-D3(BJ)": 4.29}}]}, "structures": {"about": "Positions in Å of the reacting groups and the atoms that hold them, with the vacuum along +z. The minima and saddles are r²SCAN+rVV10's. The slab is periodic in its plane, so two bonded atoms may be printed a cell apart.", "the path's start": "Ge45 6.00 0.01 13.26; Ge49 6.00 1.41 15.25; Ge55 4.01 2.81 15.22; Ge57 7.99 2.81 15.22; C84 6.05 -2.35 18.91; H85 6.13 -3.13 18.15; H86 5.16 -2.44 19.54; F87 6.01 -1.14 18.28; F88 7.15 -2.38 19.70", "the saddle": "Ge45 6.00 -0.01 13.24; Ge49 6.00 1.41 15.22; Ge55 4.01 2.80 15.22; Ge57 8.00 2.80 15.23; C84 5.94 -0.89 18.31; H85 6.10 -1.86 17.85; H86 4.97 -0.62 18.72; F87 5.95 0.15 16.86; F88 6.96 -0.45 19.02", "the path's end": "Ge45 6.01 -0.02 13.20; Ge49 6.00 1.46 15.13; Ge55 3.98 2.82 15.22; Ge57 8.03 2.81 15.23; C84 6.11 -1.78 18.73; H85 6.17 -2.66 18.10; H86 5.23 -1.15 18.81; F87 5.97 0.37 16.53; F88 7.27 -1.15 18.91"}, "run_times": ["search for the step's paths with the learned potential PET-MAD and D3(BJ) (88 atoms): 1,618 s on 16 vCPUs (Intel Xeon).", "starts for a second search with the learned potential PET-MAD and D3(BJ) (88 atoms): 215 s on 8 vCPUs (Intel Xeon).", "searches for saddles and their ends with a learned potential, and not DFT (88 atoms): 72 s on one shared H100.", "single points on a second search's paths with the learned potential PET-MAD and D3(BJ) (88 atoms): 113 s on 4 vCPUs (AMD EPYC).", "search for the lowest product with the learned potential PET-MAD and D3(BJ) (88 atoms): 121 s on 16 vCPUs (AMD EPYC).", "first guesses at the step's saddles with the learned potential PET-MAD and D3(BJ) (88 atoms): 250 s on 16 vCPUs (AMD EPYC).", "relaxations with a learned potential, and not DFT (84 atoms): 11 s on one shared H100.", "checks of the proposed structures with the learned potential PET-MAD and D3(BJ) (88 atoms): 49 s on 8 vCPUs (Intel Xeon).", "single points of a molecule or a capped cluster in HSE06-D3(BJ), ωB97M-V, r²SCAN+rVV10, in a triple-zeta basis, in PySCF, 7 runs (4 to 18 atoms): 29 to 432 s each on 8 vCPUs (AMD EPYC, Intel Xeon)."]}